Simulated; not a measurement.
{"formula": "Ru(HF2)F3", "space_group": "C2/c", "property": "altermagnetism and spin splitting", "method": {"name": "r²SCAN+rVV10", "program": "dft", "known_error": "Its classing of a given order agreed with a second analysis for all 137 antiferromagnets in our tests, so it is as sure as the calculated order and structure."}, "notes": ["In the calculated order, spins are opposed in all of the Ru–Ru pairs at 3.61 Å and in none at 5.13 Å. The real crystal's pattern can be another.", "The remaining notes are on the crystal's structure and ground state.", "Without a U, the gap in r²SCAN+rVV10 of a compound with moments on an open d shell can be several times too narrow.", "r²SCAN+rVV10 can choose the wrong magnetic order, or give one to a crystal that really has none."], "caution": "Some of these results are doubtful; see the notes after them.", "structure": {"cell": {"a": 9.107, "b": 5.659, "c": 7.218, "beta": 118.06}, "sites": [["Ru", "4a", 0, 0, 0], ["H", "4e", 0, 0.3307, 0.25], ["F", "4e", 0, 0.8533, 0.25], ["F", "8f", 0.0544, 0.3136, 0.4273], ["F", "8f", 0.2223, 0.0685, 0.1568]], "relaxed_in": "r²SCAN+rVV10", "starting_structure": "a calculated one from the Alexandria database"}, "values": {"is_altermagnet": false, "largest_spin_moment_within_a_sphere_μB": 1.08, "best_other_order_less_best_altermagnet_meV_per_magnetic_atom": -0.4}, "ground_state": {"method": "r²SCAN+rVV10", "program": "dft", "energy_above_hull_meV_per_atom": 17, "magnetic_order": "antiferromagnetic"}, "notes_on_the_results": {"notes": ["It isn't an altermagnet, since a translation takes one spin's atoms to the other's, which makes the two spins' bands the same at every k-point. Of the orders that were searched, the best altermagnet lies within 0.5 meV per Ru of it, which is too close to rank. That compares the best order of each sort on the structure and k-points of the search's rougher runs, and so leaves out what each gains by relaxing.", "The remaining notes are on the crystal's structure and ground state.", "The ground state leaves out spin–orbit coupling, which is strong on Ru, and can change or remove the moments, and with them the order and any gap."]}}